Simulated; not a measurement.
{"formula": "C20H28N2O4", "space_group": "P-1", "property": "orbital make-up of the electronic states", "method": {"name": "r²SCAN+rVV10, with Löwdin's projections of the states", "program": "our DFT code", "known_error": "In our tests on 61 crystals, our DFT code and VASP agreed within 0.05 eV on a centre and 1 point on a share nine times in ten, but another choice of orbitals often changes a share by 10 to 60% of itself, and typically moves a centre by 0.1 eV, or by 0.3 for an early metal's d and 0.7 for a metal's p."}, "notes": ["Our DFT code projects the states on free atoms' orbitals, made orthogonal by Löwdin's method, and our own script averages over energy, so counts and shares are approximate.", "A shell's centre is the mean energy of the middle 80% of its filled states, over all its element's atoms, and its marks are the means around their 10% and 90% points. Its count includes its share of the bonds, so a formally empty shell has one too.", "What a shell has below the lowest energy that is counted, as in the 2s bands of N, O and F, is left out, so its count can be short.", "Energies are from the valence-band top, and states are counted down to −12 eV. A shell may have gaps between its marks, so its centre is a mean and needn't be a level. Weight in a distant band can pull a mark far out, and the centre too.", "The shares of the highest filled and the lowest empty state are means over any states that are degenerate with them. Those within 0.3 eV can differ, since a flatter band nearby can outweigh that state.", "The rest of the states lies in shells that aren't named, such as most elements' outer s, or in no orbital, as between the atoms.", "The remaining notes are on the crystal's structure and ground state.", "In a crystal of molecules, the gap in r²SCAN+rVV10 was typically 35 to 45% narrower than by G₀W₀ in our tests."], "values": {"filled_shells": {"C 2p": {"electrons_per_atom": 2.8, "centre_eV": -4.91, "lower_mark_eV": -9.0, "upper_mark_eV": -1.3}, "H 1s": {"electrons_per_atom": 0.6, "centre_eV": -5.87, "lower_mark_eV": -9.5, "upper_mark_eV": -3.2}, "O 2p": {"electrons_per_atom": 4.7, "centre_eV": -2.77, "lower_mark_eV": -6.9, "upper_mark_eV": -0.6}, "N 2p": {"electrons_per_atom": 4.0, "centre_eV": -7.27, "lower_mark_eV": -9.3, "upper_mark_eV": -3.9}}, "shares_within_0.3_eV_of_the_valence_band_top_percent": {"C 2p": 86, "O 2p": 10, "H 1s": 3, "the rest": 1}, "shares_within_0.3_eV_of_the_conduction_band_bottom_percent": {"C 2p": 81, "O 2p": 12, "H 1s": 4, "the rest": 3}, "shares_of_the_highest_filled_state_percent": {"C 2p": 87, "O 2p": 9, "H 1s": 3, "the rest": 1}, "shares_of_the_lowest_empty_state_percent": {"C 2p": 81, "O 2p": 11, "H 1s": 4, "the rest": 3}}, "structure": {"cell": {"a": 4.871, "b": 5.645, "c": 16.38, "alpha": 94.31, "beta": 88.6, "gamma": 96.63}, "sites": [["C", "2i", 0.0105, 0.2015, 0.2121], ["C", "2i", 0.0582, 0.409, 0.1761], ["C", "2i", 0.0854, 0.5864, 0.578], ["C", "2i", 0.0935, 0.2936, 0.4644], ["C", "2i", 0.0904, 0.2974, 0.9112], ["C", "2i", 0.1403, 0.5021, 0.8739], ["C", "2i", 0.1813, 0.378, 0.5428], ["C", "2i", 0.2093, 0.1085, 0.2648], ["C", "2i", 0.2884, 0.1991, 0.9633], ["C", "2i", 0.3845, 0.2466, 0.5838], ["H", "2i", 0.1102, 0.8072, 0.0974], ["H", "2i", 0.1518, 0.6591, 0.6383], ["H", "2i", 0.1876, 0.9059, 0.7955], ["H", "2i", 0.1667, 0.1328, 0.4352], ["H", "2i", 0.318, 0.0154, 0.9416], ["H", "2i", 0.2557, 0.5181, 0.185], ["H", "2i", 0.2096, 0.234, 0.7002], ["H", "2i", 0.3407, 0.6088, 0.8805], ["H", "2i", 0.2093, 0.191, 0.0264], ["H", "2i", 0.4537, 0.4772, 0.691], ["H", "2i", 0.3325, 0.0538, 0.5721], ["H", "2i", 0.4073, 0.7078, 0.441], ["H", "2i", 0.4404, 0.7942, 0.3069], ["H", "2i", 0.4893, 0.3071, 0.9646], ["O", "2i", 0.1371, 0.9011, 0.29], ["O", "2i", 0.4361, 0.2283, 0.2828], ["N", "2i", 0.3984, 0.2964, 0.6737]], "relaxed_in": "r²SCAN+rVV10", "starting_structure": "a measured one from the Crystallography Open Database"}, "ground_state": {"method": "r²SCAN+rVV10", "program": "our DFT code", "energy_above_hull_meV_per_atom": 140, "magnetic_order": "none"}, "notes_on_the_results": {"notes": ["The remaining notes are on the crystal's structure and ground state.", "Its volume ends 7% smaller than in the measured structure from which it began. The calculation leaves out thermal and zero-point expansion."]}, "run_times": {"this_property": ["Our DFT code, r²SCAN+rVV10 single point with density of states (54 atoms, 75 k-points, 480-point k-mesh for the density of states): 93 s on 16 vCPUs (AMD EPYC)."]}}